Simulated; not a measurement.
{"material": "Cmcm VB(001) on Pm-3m ScRh₃(100)", "family": "joints between two conductors", "design": {"substrate": "ScRh3", "film": "VB", "fit": 1}, "method": "One abrupt interface between two stoichiometric slabs in vacuum, at 0 K, with the film strained to the substrate. Indices are on the axes of each space group's standard setting. Each crystal was relaxed beforehand in r²SCAN+rVV10 in VASP. The learned potential PET-MAD ranked its faces and endings, and with D3 chose the arrangement, and but for magnetic metals and some other magnets set the film's thinning and inner displacements and each slab's far face, which DFT holds as they are. r²SCAN+rVV10 in our DFT code (PAW, 480 eV, dipole correction) relaxed up to 6 Å on each side of the interface, and the same atoms of each slab alone, for up to three pairs of endings. The values are those of the pair with the highest work of separation less the cost of its two cuts, which is the potential's less what the bare slabs gain in DFT.", "check_against_measurements": {"summary": "The works were compared with published values for 30 pairs. The 6 pairs of solid elements, whose values rest on estimated surface energies, were 0.27 J/m² off (root mean square), but the 24 of a metal on a carbide, nitride or boride, mostly measured as liquid drops and then raised by 28% (the median by which the solid metals' calculated surface energies exceed their liquids' measured surface tensions), were 1.3 J/m² too high on average, and their differences hardly beat predicting none (1.15 against 1.26 J/m²). The work functions of 41 faces, nearly all of elements, were 0.31 eV off, and 0.11 eV too low on average. Works between other compounds, and the distance, are unchecked. About a fifth of the library was added after this comparison: most of its magnets, ordered alloys and semimetals, every crystal of over 24 atoms, and those with Pr, Nd or a noble gas.", "properties": {"work of separation": {"bar": "missed, with an error in a change of 1.18 J/m², against a bar of 0.45 and 1.44 for predicting no change", "least_change_taken_as_resolved": "1.45 J/m²"}, "contact potential": {"bar": "missed, with an error in a change of 0.41 eV, against a bar of 0.30 and 0.82 for predicting no change", "least_change_taken_as_resolved": "0.45 eV"}}}, "warnings": ["Nothing tests how far the two crystals would react in time, or whether this interface could be grown. Other faces, endings or oxygen contents can give very different values."], "caution": "Some of these results are doubtful; see the notes after them.", "substrate": {"formula": "ScRh3", "space_group": "Pm-3m", "lattice_lengths_A": [3.891, 3.891, 3.891], "face": "(100)", "cells_in_the_ending": 1, "outer_planes_before_relaxing": "Rh₂, ScRh at 1.9 Å", "on_the_relaxed_bare_face": "each element's outermost atom lies at a depth of 0.0 Å for Rh and 1.9 Å for Sc", "bare_work_function_eV": 4.96}, "film": {"formula": "VB", "space_group": "Cmcm", "lattice_lengths_A": [3.031, 7.999, 2.955], "face": "(001)", "cells_in_the_ending": 1, "outer_planes_before_relaxing": "VB, VB at 1.5 Å, VB at 3.0 Å", "on_the_relaxed_bare_face": "each element's outermost atom lies at a depth of 0.0 Å for B and 0.0 Å for V", "note": "The lattice lengths are the unstrained crystal's, and the bare levels the strained film's.", "bare_work_function_eV": 4.05}, "fit": "5 cells of VB(001) on 4 of ScRh₃(100), with [010] along [010], in 60.6 Å² and 128 atoms; the film is strained by +2.7% and −2.7% in the plane and −0.1% along its normal", "values": {"work_of_separation_J_per_m2": 5.52, "shortest_distance_across_A": 2.05, "contact_potential_eV": -0.9}, "standard_errors": {}, "definitions": {"work_of_separation_J_per_m2": "The energy to part the interface into two relaxed slabs, with the film still strained.", "shortest_distance_across_A": "The shortest distance between an atom of the substrate and one of the film.", "contact_potential_eV": "The film's work function less the substrate's, on the bare faces that join."}, "search": ["the learned potential PET-MAD, with D3's dispersion, relaxed 32 placings of 2 pairs of endings, and has a work of separation of 6.13 J/m² for this one", "ScRh₃ ends, before relaxing and in one cell of its face, in Rh₂, ScRh at 1.9 Å", "VB ends, before relaxing and in one cell of its face, in VB, VB at 1.5 Å, VB at 3.0 Å"], "other_endings": [], "bonding": "shortest distance across 2.05 Å (B–Rh, the film's atom first); contacts within 1.17 times their covalent radii and 0.7 Å of both atoms' shortest: B–Rh 18.2 per nm² at 2.05–2.58 Å, V–Rh 26.4 per nm² at 2.41–2.74 Å", "structure": {"cell_A": [[-7.782, 0.0, 0.0], [-3.891, -7.782, 0.0], [0.0, 0.0, 35.84]], "symbols": "Sc Rh Rh Rh Sc Rh Rh Rh Sc Rh Rh Rh Sc Rh Rh Rh Sc Rh Rh Rh Sc Rh Rh Rh Sc Rh Rh Rh Sc Rh Rh Rh Sc Rh Rh Rh Sc Rh Rh Rh Sc Rh Rh Rh Sc Rh Rh Rh V B V B V B V B V B V B V B V B V B V B V B V B V B V B V B V B V B V B V B V B V B V B V B V B V B V B V B V B V B V B V B V B V B V B V B V B V B V B V B V B", "substrate_atoms": 48, "positions_from_the_learned_potential_A": [[-7.78, -3.89, 6.99], [-5.83, -1.95, 7.02], [-7.78, -1.94, 8.9], [-5.84, -3.89, 8.9], [-7.78, -3.89, 10.84], [-5.84, -1.94, 10.83], [-7.82, -1.95, 12.81], [-5.85, -3.89, 12.81], [-7.84, -3.9, 14.78], [-5.81, -1.84, 14.57], [-6.76, -2.55, 16.77], [-5.59, -4.88, 17.18], [-3.89, -3.89, 6.99], [-1.94, -1.95, 7.02], [-3.89, -1.94, 8.9], [-9.73, -3.89, 8.9], [-3.89, -3.89, 10.84], [-1.95, -1.94, 10.83], [-3.86, -1.96, 12.76], [-1.96, -3.9, 12.81], [-3.94, -3.87, 14.78], [-1.96, -1.96, 14.78], [-4.05, -1.74, 16.62], [-1.69, -2.91, 17.18], [-7.78, -7.78, 6.99], [-5.83, -5.84, 7.02], [-7.78, -5.84, 8.9], [-1.95, -0.0, 8.9], [-7.78, -7.78, 10.84], [-5.84, -5.83, 10.83], [-7.75, -5.82, 12.76], [-1.92, -0.0, 12.75], [-7.68, -7.78, 14.62], [-5.85, -5.82, 14.78], [-7.95, -6.03, 16.62], [-5.74, -7.78, 17.14], [-11.67, -7.78, 6.99], [-9.73, -5.84, 7.02], [-3.89, -5.84, 8.9], [-5.84, -0.0, 8.9], [-3.89, -7.78, 10.84], [-9.73, -5.83, 10.83], [-3.93, -5.82, 12.81], [-9.76, -7.78, 12.72], [-4.01, -7.78, 14.79], [-9.7, -5.94, 14.57], [-2.87, -5.24, 16.77], [-6.06, -0.0, 16.72], [-5.72, -4.67, 28.85], [-3.35, -4.67, 28.84], [-4.04, -3.11, 27.44], [-6.28, -3.11, 27.41], [-5.66, -4.67, 25.93], [-3.4, -4.67, 25.93], [-4.04, -3.11, 24.46], [-6.29, -3.11, 24.46], [-5.66, -4.67, 22.99], [-3.41, -4.66, 23.0], [-4.04, -3.11, 21.52], [-6.3, -3.12, 21.53], [-5.66, -4.7, 20.05], [-3.41, -4.67, 20.06], [-4.04, -3.19, 18.54], [-6.25, -3.17, 18.65], [-1.83, -3.11, 28.85], [-7.24, -3.11, 28.84], [-7.94, -1.56, 27.44], [-2.38, -1.56, 27.41], [-1.77, -3.11, 25.93], [-7.29, -3.11, 25.93], [-7.93, -1.55, 24.46], [-2.4, -1.56, 24.46], [-1.77, -3.11, 22.99], [-7.3, -3.12, 23.0], [-7.94, -1.56, 21.53], [-2.41, -1.55, 21.51], [-1.77, -3.09, 20.05], [-7.3, -3.11, 20.06], [-7.88, -1.49, 18.59], [-2.44, -1.52, 18.52], [-5.72, -1.56, 28.85], [-3.35, -1.56, 28.84], [-7.94, -7.78, 27.44], [-6.28, -0.0, 27.41], [-5.66, -1.56, 25.93], [-3.4, -1.56, 25.93], [-7.93, -7.78, 24.46], [-10.18, -7.78, 24.46], [-5.66, -1.56, 23.0], [-3.41, -1.55, 22.99], [-4.04, -0.0, 21.51], [-10.18, -7.78, 21.55], [-5.65, -1.57, 20.07], [-3.42, -1.56, 19.99], [-4.12, -0.0, 18.54], [-10.16, -7.78, 18.74], [-1.83, -0.0, 28.85], [-7.24, -0.0, 28.84], [-4.04, -6.22, 27.44], [-6.28, -6.23, 27.41], [-5.66, -7.78, 25.93], [-11.18, -7.78, 25.93], [-4.04, -6.22, 24.46], [-6.29, -6.22, 24.46], [-5.66, -7.78, 22.99], [-11.19, -7.78, 23.0], [-4.05, -6.22, 21.53], [-6.31, -6.23, 21.51], [-5.67, -7.78, 20.03], [-7.3, -0.0, 20.1], [-3.99, -6.29, 18.59], [-6.33, -6.26, 18.53], [-9.61, -6.23, 28.85], [-7.24, -6.23, 28.84], [-7.94, -4.67, 27.44], [-2.38, -4.67, 27.41], [-9.55, -6.22, 25.93], [-7.29, -6.22, 25.93], [-7.93, -4.67, 24.46], [-2.4, -4.67, 24.46], [-9.55, -6.22, 23.0], [-7.3, -6.23, 22.99], [-7.93, -4.67, 21.52], [-2.41, -4.66, 21.53], [-9.54, -6.21, 20.07], [-7.31, -6.22, 20.0], [-7.93, -4.59, 18.54], [-2.36, -4.61, 18.65]], "relaxed_positions_A": [[-7.78, -3.89, 6.99], [-5.83, -1.95, 7.02], [-7.78, -1.94, 8.9], [-5.84, -3.89, 8.9], [-7.78, -3.89, 10.84], [-5.84, -1.94, 10.83], [-7.82, -1.95, 12.8], [-5.85, -3.89, 12.82], [-7.83, -3.91, 14.78], [-5.83, -1.85, 14.53], [-6.74, -2.54, 16.76], [-5.6, -4.87, 17.18], [-3.89, -3.89, 6.99], [-1.94, -1.95, 7.02], [-3.89, -1.94, 8.9], [-9.73, -3.89, 8.9], [-3.89, -3.89, 10.84], [-1.95, -1.94, 10.83], [-3.86, -1.95, 12.75], [-1.95, -3.89, 12.81], [-3.94, -3.86, 14.78], [-1.97, -1.96, 14.77], [-4.08, -1.75, 16.59], [-1.71, -2.92, 17.18], [-7.78, -7.78, 6.99], [-5.83, -5.84, 7.02], [-7.78, -5.84, 8.9], [-1.95, -0.0, 8.9], [-7.78, -7.78, 10.84], [-5.84, -5.83, 10.83], [-7.75, -5.82, 12.76], [-1.92, -0.0, 12.73], [-7.67, -7.78, 14.6], [-5.87, -5.82, 14.77], [-7.97, -6.04, 16.58], [-5.74, -7.77, 17.15], [-11.67, -7.78, 6.99], [-9.73, -5.84, 7.02], [-3.89, -5.84, 8.9], [-5.84, -0.0, 8.9], [-3.89, -7.78, 10.84], [-9.73, -5.83, 10.83], [-3.93, -5.83, 12.81], [-9.76, -7.77, 12.72], [-4.05, -7.78, 14.78], [-9.71, -5.93, 14.53], [-2.85, -5.24, 16.75], [-6.07, 0.01, 16.69], [-5.71, -4.67, 28.88], [-3.35, -4.67, 28.86], [-4.04, -3.11, 27.47], [-6.27, -3.11, 27.43], [-5.66, -4.67, 25.95], [-3.4, -4.67, 25.96], [-4.04, -3.11, 24.49], [-6.29, -3.11, 24.49], [-5.65, -4.67, 23.02], [-3.4, -4.67, 23.02], [-4.03, -3.12, 21.54], [-6.29, -3.12, 21.55], [-5.64, -4.68, 20.07], [-3.39, -4.68, 20.07], [-4.02, -3.19, 18.56], [-6.24, -3.16, 18.66], [-1.82, -3.11, 28.88], [-7.24, -3.11, 28.86], [-7.93, -1.56, 27.47], [-2.38, -1.56, 27.43], [-1.77, -3.11, 25.95], [-7.29, -3.11, 25.96], [-7.93, -1.55, 24.49], [-2.4, -1.56, 24.49], [-1.76, -3.11, 23.02], [-7.29, -3.11, 23.02], [-7.93, -1.55, 21.55], [-2.4, -1.55, 21.53], [-1.74, -3.1, 20.07], [-7.29, -3.11, 20.07], [-7.88, -1.51, 18.62], [-2.43, -1.52, 18.54], [-5.71, -1.56, 28.88], [-3.35, -1.56, 28.86], [-7.93, -7.78, 27.47], [-6.27, 0.0, 27.43], [-5.66, -1.55, 25.95], [-3.4, -1.56, 25.96], [-7.93, -7.78, 24.49], [-10.18, -7.78, 24.49], [-5.65, -1.56, 23.02], [-3.4, -1.56, 23.01], [-4.03, 0.0, 21.53], [-10.18, -7.78, 21.57], [-5.63, -1.57, 20.08], [-3.41, -1.56, 20.02], [-4.1, 0.0, 18.58], [-10.17, -7.78, 18.73], [-1.82, -0.0, 28.88], [-7.24, -0.0, 28.86], [-4.04, -6.22, 27.47], [-6.27, -6.23, 27.43], [-5.66, -7.78, 25.95], [-11.18, -7.78, 25.96], [-4.04, -6.22, 24.49], [-6.29, -6.22, 24.49], [-5.65, -7.78, 23.02], [-11.18, -7.78, 23.02], [-4.03, -6.23, 21.55], [-6.29, -6.23, 21.53], [-5.65, -7.78, 20.06], [-7.29, 0.0, 20.11], [-3.99, -6.28, 18.62], [-6.32, -6.26, 18.55], [-9.6, -6.23, 28.88], [-7.24, -6.23, 28.86], [-7.93, -4.67, 27.47], [-2.38, -4.67, 27.43], [-9.55, -6.22, 25.95], [-7.29, -6.22, 25.96], [-7.93, -4.67, 24.49], [-2.4, -4.67, 24.49], [-9.54, -6.22, 23.02], [-7.29, -6.22, 23.01], [-7.92, -4.66, 21.54], [-2.4, -4.66, 21.55], [-9.52, -6.22, 20.08], [-7.3, -6.21, 20.02], [-7.91, -4.59, 18.56], [-2.36, -4.62, 18.66]], "largest_force_eV_per_A": 0.018}, "notes_on_the_results": {"warnings": ["The joined cell has rearranged, moving an atom of Rh in ScRh₃ by 1.2 Å, and another search could end elsewhere."]}, "run_times": ["structure search with the learned potential PET-MAD and D3 (128 atoms): 206 s on 16 vCPUs (AMD EPYC).", "r²SCAN+rVV10 relaxation of a slab in our DFT code, 3 runs (48 to 128 atoms): 64 to 208 s each on 16 vCPUs (Intel Xeon).", "r²SCAN+rVV10 single point of a slab in our DFT code, 3 runs (48 to 128 atoms): 53 to 341 s each on 16 vCPUs (Intel Xeon)."]}